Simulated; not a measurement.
{"formula": "RbCdAsCl6", "space_group": "P312", "property": "relaxed structure and formation energy", "method": {"name": "r²SCAN+rVV10", "program": "dft"}, "notes": ["A learned potential took the relaxation's first steps, and DFT finished it. No distortion of lower symmetry was looked for, except any that an order of spins or orbitals brings, so the crystal may be unstable against one.", "The hull is built from a list of measured and predicted phases of these elements, in the same method. Most of those were relaxed by a learned potential and then loosely by DFT, which in a few left the potential's cell as it was.", "The formation energy is relative to bcc Rb, hcp Cd, grey As and Cl₂ molecules.", "Our list of phases has no other structure of this formula, so none was compared.", "The gap of a halide in r²SCAN+rVV10 is typically 25 to 35% too narrow, by our tests."], "structure": {"cell": {"a": 6.648, "c": 7.124}, "sites": [["Rb", "1a", 0, 0, 0], ["Cd", "1d", "1/3", "2/3", 0.5], ["As", "1f", "2/3", "1/3", 0.5], ["Cl", "6l", 0.3769, 0.0134, 0.2938]], "relaxed_in": "r²SCAN+rVV10", "before_relaxation": {"source": "a calculated one from the Alexandria database", "space_group": "P312", "cell": {"a": 6.793, "c": 7.312}, "sites": [["Rb", "1a", 0, 0, 0], ["Cd", "1d", "1/3", "2/3", 0.5], ["As", "1f", "2/3", "1/3", 0.5], ["Cl", "6l", 0.3815, 0.0151, 0.2982]]}}, "values": {"formation_energy_eV_per_atom": -1.35, "energy_above_hull_meV_per_atom": 69, "cohesive_energy_eV_per_atom": 2.8, "band_gap_eV": 3.8, "gap_is_direct": false, "least_direct_gap_eV": 3.83, "density_g_per_cm3": 2.96, "volume_Å3_per_atom": 30.29, "magnetic_order": "none", "dimensions_of_bonding": 3, "is_polar": false, "nearest_neighbours_Å": {"As–Cl": 2.51, "Cd–Cl": 2.62, "Rb–Cl": 3.23}, "neighbours": {"Rb": "6 Cl at 3.23 Å [RbCl₆ octahedron, angles 83 to 99°]", "Cd": "6 Cl at 2.62 Å [CdCl₆ octahedron, angles 81 to 97°]", "As": "6 Cl at 2.51 Å [AsCl₆ octahedron, angles 86 to 97°]", "Cl": "1 As at 2.51 Å, 1 Cd at 2.62 Å (As–Cl–Cd 97°) and 1 Rb at 3.23 Å"}, "lowest_mixture_of_other_formulas": [{"formula": "RbCdCl3", "space_group": "Pnma", "share_of_atoms": 0.556, "formation_energy_eV_per_atom": -1.829, "structure_is_from": "the Materials Project"}, {"formula": "AsCl3", "space_group": "P2_12_12_1", "share_of_atoms": 0.444, "formation_energy_eV_per_atom": -0.905, "structure_is_from": "the Materials Project"}], "energy_above_that_mixture_meV_per_atom": 69}, "notes_on_the_results": {"notes": ["Through its 6 Cl, Cd shares edges with 3 As. Through its 6 Cl, As shares edges with 3 Cd. That count leaves out Rb.", "No moments survive from a start with parallel spins.", "The band gap is indirect, from a point near k = (0.14, 0.05, 0.5) to a point near k = (0.67, −0.33, 0.22). The least direct gap lies at a point near k = (0.67, −0.33, 0.22). Here k is in the reciprocal axes of the conventional cell."], "on_the_method": {"known_error": "On compounds with a large volume per atom in our tests, it missed measured formation enthalpies by 0.06 eV per atom and volumes by 1.7% on average. Its competing phases and elements may have used any of our builds. Put on one zero, their energies agreed within 0.13 meV per atom in nine of ten, but about one magnetic run in fifty ended in another state."}}, "run_times": {"relaxation_and_ground_state": ["The learned potential PET-MAD, first guess at the structure, which DFT may not use (9 atoms): 10 s on 4 vCPUs (Intel Xeon).", "r²SCAN+rVV10 single point, 2 runs (9 atoms): 18 s (150 k-points) and 23 s (4×4×4 k-mesh, spin-polarised) on 4 vCPUs (Intel Xeon).", "r²SCAN+rVV10 relaxation (9 atoms, 4×4×4 k-mesh, 7 steps): 28 s on 4 vCPUs (Intel Xeon).", "r²SCAN+rVV10 single point with band energies (9 atoms, 4×4×4 k-mesh, bands at 56 k-points): 5 s on 16 vCPUs (AMD EPYC).", "r²SCAN+rVV10 single point with band energies, 2 runs (9 atoms, 4×4×4 k-mesh): 19 s (bands at 24 k-points) and 23 s (bands at 36 k-points) on 4 vCPUs (Intel Xeon).", "Together these used 9.4 vCPU-minutes."]}}